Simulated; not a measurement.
{"formula": "Sb2O5", "space_group": "C2/c", "property": "elastic stiffness", "method": {"name": "r²SCAN, from the stresses under strains of about 1% with the atoms relaxed, at 0 K", "program": "dft", "known_error": "In our tests of r²SCAN on semiconductors and insulators without moments, the bulk modulus was typically 6% from the measured one (167 crystals), and the shear modulus 4%, mostly too high (57)."}, "notes": ["The constants are the independent ones, in Voigt's notation, with x along a and y in the plane of a and b.", "The first three moduli are a polycrystal's, as Hill's means of Reuss's and Voigt's bounds, and they give the sound speeds and the Debye temperature. The hydrostatic bulk modulus is a single crystal's, in the limit of zero pressure. The minimum conductivity is Cahill's estimate of what vibrations alone would carry in the same solid fully disordered, at high temperature, and isn't the crystal's.", "An elastically stable crystal can still have unstable vibrations.", "The values leave out spin–orbit coupling.", "The remaining notes are on the crystal's structure and ground state.", "The gap in r²SCAN is typically 20 to 30% too narrow, by our tests."], "values": {"bulk_modulus_GPa": 151, "shear_modulus_GPa": 89.1, "young_modulus_GPa": 223, "poisson_ratio": 0.25, "elastically_stable": true, "elastic_constants_GPa": {"C11": 303, "C12": 79.8, "C13": 92.7, "C22": 234, "C23": 116, "C33": 260, "C44": 158, "C55": 68.0, "C66": 82.9, "C15": 5.4, "C25": -15.5, "C35": -24.3, "C46": -31.9}, "density_g_per_cm3": 6.65, "hydrostatic_bulk_modulus_GPa": 150, "bulk_modulus_bounds_GPa": [150, 153], "shear_modulus_bounds_GPa": [82.4, 95.8], "universal_anisotropy_index": 0.83, "bulk_over_shear_modulus": 1.7, "young_moduli_along_x_y_z_GPa": [259, 176, 187], "linear_compressibilities_along_x_y_z_per_TPa": [1.94, 2.66, 2.08], "longitudinal_sound_speed_km_per_s": 6.37, "transverse_sound_speed_km_per_s": 3.66, "mean_sound_speed_km_per_s": 4.06, "debye_temperature_K": 536, "minimum_lattice_thermal_conductivity_W_per_m_K": 1.5}, "measured": ["Measured: density 6.7 g/cm³."], "structure": {"cell": {"a": 12.697, "b": 4.807, "c": 5.447, "beta": 103.74}, "sites": [["Sb", "8f", 0.1381, 0.241, 0.2805], ["O", "4e", 0, 0.4191, 0.25], ["O", "8f", 0.1029, 0.0848, 0.951], ["O", "8f", 0.2026, 0.4209, 0.6234]], "relaxed_in": "r²SCAN", "starting_structure": "a measured one from the Crystallography Open Database"}, "ground_state": {"method": "r²SCAN", "program": "dft", "energy_above_hull_meV_per_atom": 0, "magnetic_order": "none"}, "run_times": {"this_property": ["r²SCAN relaxation in a fixed cell for the elastic constants, 9 runs (14 atoms, 120 k-points): from 9 s (2 steps) to 44 s (6 steps) on 16 vCPUs (AMD EPYC), summing to 3.8 min."]}}